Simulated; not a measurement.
{"series": "CCH2CH2CCCHCHC*, on the clean faces of conductors", "what_changes": "the face", "about": "These values are gathered from the members' own records, and the series may have further members that aren't given here. A pair of members is compared in the methods that have both. The methods disagree on it if two put it in opposite orders, each by more than any stated margin, and it's otherwise too close to tell if one is within that margin. Signs are counted likewise. A percentage is null where the mean size is within the margin. Agreement between methods doesn't show that they're right.", "quantities": [{"quantity": "the energy of 8 CH4(g) → CCH2CH2CCCHCHC* + 13 H2(g), in eV", "methods_and_checks": ["Plane-wave PAW DFT. rev-vdW-DF2 made the structures and vibrations, from starts that learned potentials proposed, and r²SCAN+rVV10, optB88-vdW and RPBE are single points on those structures. optB88-vdW is close kin to rev-vdW-DF2, so their agreement shows little, and RPBE has no dispersion, so it binds large fragments too weakly. A star marks what is adsorbed. Each fragment is alone in its cell on a clean face, where a film that grows is crowded and rough. Energies are electronic, with no zero-point energy unless they say so. Against 9 binding energies of H, O and small molecules on Ru, Rh and Ir, derived from measurements, the mean absolute error was 0.33 eV (29% of the mean size) in rev-vdW-DF2, 0.49 (43%) in r²SCAN+rVV10, 0.33 (29%) in optB88-vdW and 0.29 (25%) in RPBE. In rev-vdW-DF2, all of them were too strong. RPBE's error is mostly that of NH₃ and two alkanes, which it binds too weakly or not at all. In rev-vdW-DF2, 7 differences between them of over 0.2 eV (0.61 on average) were 25% off, and 100% had the right sign. So rev-vdW-DF2 missed our pass mark (0.2 eV and 25%, with differences under 50% off and 85% right in sign). Trends between faces are barely tested. No measured case had a halogen, a precursor or a large ligand, or was on Mo or a compound."], "members": [{"member": "Ir(111)", "rev-vdW-DF2": 6.73, "r²SCAN+rVV10": 7.51, "optB88-vdW": 6.93, "RPBE": 9.45}, {"member": "Ru(0001)", "rev-vdW-DF2": 6.57, "r²SCAN+rVV10": 7.43, "optB88-vdW": 6.83, "RPBE": 9.48}], "agreement": {"margin": 0.05, "all methods but RPBE": {"on_each_member's_sign": {"agree": 2, "disagree": 0}, "on_each_pair's_order": {"agree": 1, "disagree": 0}}, "all methods": {"on_each_member's_sign": {"agree": 2, "disagree": 0}, "on_each_pair's_order": {"agree": 0, "disagree": 0, "too_close_to_tell": 1}}, "r²SCAN+rVV10 against rev-vdW-DF2": {"on_each_member's_sign": {"agree": 2, "disagree": 0}, "on_each_pair's_order": {"agree": 1, "disagree": 0}, "mean_difference": 0.82, "mean_absolute_difference_as_percent_of_the_mean_size": 12.3, "mean_absolute_difference_in_changes_between_members_as_percent_of_their_mean_size": 50.0}, "optB88-vdW against rev-vdW-DF2": {"on_each_member's_sign": {"agree": 2, "disagree": 0}, "on_each_pair's_order": {"agree": 1, "disagree": 0}, "mean_difference": 0.23, "mean_absolute_difference_as_percent_of_the_mean_size": 3.5, "mean_absolute_difference_in_changes_between_members_as_percent_of_their_mean_size": 37.5}, "RPBE against rev-vdW-DF2": {"on_each_member's_sign": {"agree": 2, "disagree": 0}, "on_each_pair's_order": {"agree": 0, "disagree": 0, "too_close_to_tell": 1}, "mean_difference": 2.81, "mean_absolute_difference_as_percent_of_the_mean_size": 42.3, "mean_absolute_difference_in_changes_between_members_as_percent_of_their_mean_size": 118.8}}}]}